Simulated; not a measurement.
{"fragment": "Ru(C6H6)", "formula": "RuC6H6", "abbreviations": {"C6H6": "benzene, C6H6"}, "face": "Ru(0001)", "about": "Part of a network of reactions for the thermal atomic layer deposition of Ru on itself. The slab was cut from the crystal at rev-vdW-DF2's lattice (a = 2.711, c = 4.276 Å), and is 6.4 Å thick, with its lowest 50% of atoms held. In rev-vdW-DF2's tests of this slab with Cl, CO and an adatom, a finer k-mesh than the energies' moved an energy of adsorption by up to 0.01 eV (0.5%), a wider cell (where the site was the same) by 0.01 eV (0.6%), and more held layers by 0.07 eV (3.3%), where the percentages are of those energies' mean size.", "method": "Plane-wave PAW DFT. rev-vdW-DF2 made the structures and vibrations, from starts that learned potentials proposed, and r²SCAN+rVV10, optB88-vdW and RPBE are single points on those structures. optB88-vdW is close kin to rev-vdW-DF2, so their agreement shows little, and RPBE has no dispersion, so it binds large fragments too weakly. A star marks what is adsorbed. Each fragment is alone in its cell on a clean face, where a film that grows is crowded and rough. Energies are electronic, with no zero-point energy unless they say so. The slab is Ru64, with its lowest 32 atoms held, in a cell of 1.02 nm² by 25 Å, with a dipole correction. Its k-mesh is 2×2 shifted for structures and 3×3 shifted for energies, which are extrapolated from a Gaussian smearing of 0.2 eV. Each energy had a search for lower electronic states. rev-vdW-DF2's also tested for a magnet, and the other methods have spin only where it found one. Free molecules and solids were relaxed in rev-vdW-DF2 too, in cells and meshes of their own, and each method has one cutoff for them and the slab. Atoms count as bonded within 1.22 times the sum of their covalent radii plus 0.1 Å, and hollows of different stacking aren't told apart. Wavenumbers are with the slab held still, so by the reduced mass the stretch of a bond to one of its atoms is too low, by up to about half where that atom is much the lighter.", "search": "The learned potential PET-MAD relaxed 64 starts, which were made by docking it at random sites. It then tried 32 changes to the lowest. Another learned potential relaxed 96 more starts. DFT relaxed 4 of the proposed structures.", "known_errors": ["Against 9 binding energies of H, O and small molecules on Ru, Rh and Ir, derived from measurements, the mean absolute error was 0.33 eV (29% of the mean size) in rev-vdW-DF2, 0.49 (43%) in r²SCAN+rVV10, 0.33 (29%) in optB88-vdW and 0.29 (25%) in RPBE. In rev-vdW-DF2, all of them were too strong. RPBE's error is mostly that of NH₃ and two alkanes, which it binds too weakly or not at all. In rev-vdW-DF2, 7 differences between them of over 0.2 eV (0.61 on average) were 25% off, and 100% had the right sign. So rev-vdW-DF2 missed our pass mark (0.2 eV and 25%, with differences under 50% off and 85% right in sign). Trends between faces are barely tested. No measured case had a halogen, a precursor or a large ligand, or was on Mo or a compound.", "In all 26 whole reactions that were checked against tabulated enthalpies (of metal halides, carbonyls and RuO₄), all four methods put the way from the gaseous precursor to the film too far uphill, by a mean 1.6 to 1.9 eV a molecule (47% to 57% of the mean size). Their spread doesn't show this error, and how it's shared among the steps is unknown.", "A random 75 early fragments were searched again, about three times as hard and from another seed. In rev-vdW-DF2 that found a state over 0.1 eV lower (3% of a mean formation energy) in 6 of them, by at most 0.8 eV. The larger ones among them had had about 50 to 65 starts on PET-MAD, where later ones have 112."], "formation_energy_eV": {"reaction": "Ru(solid) + 6 CH4(g) → Ru(C6H6)* + 9 H2(g)", "rev-vdW-DF2": 5.68, "r²SCAN+rVV10": 6.31, "optB88-vdW": 5.59, "RPBE": 7.25, "range": "1.66 eV, 27% of their mean size (0.72 eV without RPBE)", "signs": "agree"}, "in_rev-vdW-DF2": {"bonded": "Ru to 3 Ru", "bonds_to_the_slab_Å": {"Ru1–Ru(s)": [2.5, 2.5, 2.5]}, "own_bonds_Å": {"Ru1–C2": 2.29, "Ru1–C4": 2.28, "C2–C4": 1.42, "Ru1–C6": 2.29, "C4–C6": 1.42, "Ru1–C8": 2.28, "C6–C8": 1.42, "Ru1–C10": 2.29, "C8–C10": 1.42, "Ru1–C12": 2.28, "C2–C12": 1.42, "C10–C12": 1.42}, "bader_charge_e": 0.21, "bader_charges_e": {"Ru1": 0.23, "C2": -0.07, "C4": -0.07, "C6": -0.07, "C8": -0.07, "C10": -0.07, "C12": -0.07}, "work_function_eV": {"clean": 5.3, "with_it": 4.1}, "d_band_centre_of_the_bonded_atoms_when_clean_eV": -1.46, "largest_move_of_a_slab_atom_Å": 0.15, "wavenumbers_cm-1": "45 49 51 78 82 145 265 277 279 385 385 584 584 603 756 843 844 905 906 940 962 985 996 997 1131 1132 1137 1318 1360 1425 1426 1482 1483 3094 3098 3100 3108 3108 3112", "poses_and_their_eV_above_it_on_the_structures_mesh": [["Ru to 3 Ru", 0.0], ["Ru to 3 Ru; C to 1 Ru (×2)", 0.67]], "structure_Å": "Ru1 0.00 0.00 1.86; C2 -1.17 0.79 3.67; H3 -2.07 1.41 3.62; C4 0.11 1.41 3.65; H5 0.19 2.50 3.60; C6 1.29 0.62 3.66; H7 2.27 1.09 3.60; C8 1.18 -0.80 3.64; H9 2.08 -1.41 3.58; C10 -0.10 -1.42 3.66; H11 -0.18 -2.51 3.60; C12 -1.27 -0.62 3.65; H13 -2.25 -1.10 3.60; Ru(s) -1.47 -0.86 0.04; Ru(s) 1.48 -0.85 0.03; Ru(s) 0.01 1.70 0.04"}, "run_times": ["a search for a fragment's poses with the learned potential PET-MAD (77 atoms): 221 s on 16 vCPUs (AMD EPYC).", "relaxations with a learned potential, and not DFT (77 atoms): 13 s on one shared H100.", "rev-vdW-DF2 relaxation of a slab, 5 runs (64 to 77 atoms): 29 to 283 s each on 16 vCPUs (AMD EPYC).", "rev-vdW-DF2 single point on a slab, with a search for lower electronic states, 3 runs (64 to 77 atoms): 18 to 319 s each on 16 vCPUs (AMD EPYC).", "r²SCAN+rVV10 single point on a slab, with a search for lower electronic states, 2 runs (64 to 77 atoms): 115 to 129 s each on 16 vCPUs (AMD EPYC).", "optB88-vdW single point on a slab, with a search for lower electronic states, 2 runs (64 to 77 atoms): 35 to 52 s each on 16 vCPUs (AMD EPYC).", "RPBE single point on a slab, with a search for lower electronic states, 2 runs (64 to 77 atoms): 31 to 35 s each on 16 vCPUs (AMD EPYC).", "rev-vdW-DF2 force constants of an adsorbate by finite differences in the DFT code, 3 runs (77 atoms): 340 to 478 s each on 16 vCPUs (AMD EPYC)."]}